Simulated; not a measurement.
{"formula": "InN", "space_group": "P6_3mc", "property": "a dopant's or impurity's charge states, levels and formation energy", "of": {"defect": "interstitial H"}, "series": ["Guests between the atoms in InN (P6_3mc)", "H between the atoms in different crystals"], "results": {"r²SCAN": {"method": {"name": "r²SCAN supercell at one k-point, searched from several starting structures in PBEsol, corrected for its size, and set against HSE06's band edges, with the energies of the states that are stable or nearly so from a larger supercell of 140 atoms at four k-points", "program": "VASP 6.6.1 for the supercells and the alignment of the band edges, and our DFT code for the host's permittivities, gap in HSE06 and competing phases, with our own scripts for the search, the relaxations and the size correction", "known_error": "As it's run here, 10 levels of interstitial hydrogen were 0.07 eV from measured ones on average, or 25% of their mean depth, and mostly too deep. For impurities of all sorts it missed our pass mark in Ge, since it lacked over a fifth of the levels and it often mistook the change from one guest to another: 29 levels were 24% of the gap off on average, and mostly too high. The tests of the method as it's run here weren't blind: the calculation, and our rules for which values count, were refined after results on those cases had been seen, though nothing was fitted to them. With earlier builds and no larger supercell, a blind test passed our mark on hydrogen in eight semiconductors, whose depths were 0.07 eV from measured ones on average (17% of the mean depth). Formation energies were checked only for 8 interstitial 3d metals in Si, and were 0.43 eV (16%) from measured ones on average, and mostly too low.", "formation_energies": "They are VASP's, all lowered by 0.04 eV, which is our DFT code's difference from it on single points at a charge of +1, each with its own elements. That is because VASP's PAW files here are lighter."}, "values": {"host_band_gap_in_HSE06_eV": 0.68, "stable_charges": [1, 0], "transition_levels": [{"charges": "+1/0", "rests_on": "a hydrogen-like model with r²SCAN's band mass", "above_valence_band_eV": 0.67, "below_conduction_band_eV": 0.01, "kind": "shallow donor"}], "formation_energy_with_fermi_level_at_valence_band_top_eV": {"+1": -0.16, "0": 0.51}, "formation_energy_with_fermi_level_in_mid_gap_eV": 0.18, "growth_for_these_energies": {"favours_the_defect": "most", "chemical_potentials_from_elements_at_0_K_eV": {"H": -0.71}, "in_equilibrium_with": ["H₂ gas at 1000 K and 1 bar"]}}, "bader_charges": {"method": "Bader's partition of r²SCAN's density in our DFT code, on VASP's structures and spins, in units of e. They are usually much smaller than formal charges.", "by_the_cell's_charge": {"+1": {"guest": 0.32, "nearest_neighbours": [{"element": "N", "count": 1, "mean_charge": -1.48, "in_the_perfect_crystal": -1.56}]}}}, "second_code": {"method": "Our DFT code repeated the stable states in r²SCAN as single points on VASP's structures and spins, with its own PAW files and its own energies of the elements. It then searched each for a lower electronic state, with the spin free and the atoms held. The structures, the band edges, any change in a larger supercell and any hydrogen-like estimate are taken from the first calculation, so those aren't checked.", "formation_energy_from_the_elements_in_mid_gap": {"VASP_eV": -0.49, "dft_eV": -0.53, "difference_as_percent": -8.6}, "search_by_charge": {"+1": "It found no state more than 0.05 eV lower."}}}, "HSE06": {"method": {"name": "HSE06 supercell at one k-point, with the atoms relaxed from where r²SCAN left them after a search in PBEsol, and corrected for its size, with r²SCAN's changes of energy in a larger supercell of 140 atoms at four k-points", "program": "Our DFT code, after the semilocal runs in VASP 6.6.1, with our own scripts for the search, the relaxations and the size correction", "known_error": "As it's run here, 10 levels of interstitial hydrogen were 0.06 eV from measured ones on average, or 23% of their mean depth. For impurities of all sorts it missed our pass mark in Ge, since it lacked over a fifth of the levels and it often mistook the change from one guest to another: 30 levels were 24% of the gap off on average, and mostly too high. The tests of the method as it's run here weren't blind: the calculation, and our rules for which values count, were refined after results on those cases had been seen, though nothing was fitted to them. With an earlier build of VASP, no larger supercell and the atoms held, a blind test passed our mark on hydrogen in eight semiconductors, whose depths were 0.09 eV from measured ones on average (20% of the mean depth)."}, "values": {"host_band_gap_eV": 0.68, "stable_charges": [1, 0], "transition_levels": [{"charges": "+1/0", "rests_on": "a hydrogen-like model with r²SCAN's band mass", "above_valence_band_eV": 0.68, "below_conduction_band_eV": 0.0, "kind": "shallow donor"}]}}, "DD-RSH-CAM": {"method": {"name": "DD-RSH-CAM supercell at one k-point, with the atoms relaxed from where r²SCAN left them after a search in PBEsol, and corrected for its size, with r²SCAN's changes of energy in a larger supercell of 140 atoms at four k-points", "program": "Our DFT code, after the semilocal runs in VASP 6.6.1, with our own scripts for the search, the relaxations and the size correction", "known_error": "As it's run here, 10 levels of interstitial hydrogen were 0.18 eV from measured ones on average, or 67% of their mean depth, and mostly too deep. We count that as a miss. For impurities of all sorts it missed our pass mark in Ge, since it lacked over a fifth of the levels and it often mistook the change from one guest to another: 30 levels were 23% of the gap off on average, and mostly too high. The tests of the method as it's run here weren't blind: the calculation, and our rules for which values count, were refined after results on those cases had been seen, though nothing was fitted to them. With an earlier build of VASP, no larger supercell and the atoms held, a blind test passed our mark on hydrogen in eight semiconductors, whose depths were 0.13 eV from measured ones on average (29% of the mean depth)."}, "values": {"host_band_gap_eV": 0.68, "stable_charges": [1, 0], "transition_levels": [{"charges": "+1/0", "rests_on": "a hydrogen-like model with r²SCAN's band mass", "above_valence_band_eV": 0.68, "below_conduction_band_eV": 0.0, "kind": "shallow donor"}]}}}, "agreement": "The functionals r²SCAN, HSE06 and DD-RSH-CAM agree that this defect can turn positive (a donor level), and that it is stable at a charge of +1 and 0. A level counts here however deep it is, and needn't dope the crystal. The one level that can be compared is (+1/0): r²SCAN, HSE06 and DD-RSH-CAM make it shallow by the same hydrogen-like model, and differ by 1% of the gap. These results aren't independent: the hybrids start from r²SCAN's structures and spins, or from each other's, and try no other charge, and r²SCAN takes HSE06's band edges.", "formation_energy_from_the_elements_in_mid_gap": {"about": "The guest comes from its element at 0 K, and any atom that it replaces returns to its own, so no compound limits their chemical potentials. The Fermi level is in the middle of HSE06's gap, and each method has its own lowest charge there. The elements have r²SCAN's structures and magnetic orders in each method, but for weak moments and moves worth under 0.05 eV, and any change that r²SCAN found in a larger supercell is added in each. Unless it's noted otherwise, the r²SCAN and rev-vdW-DF2 values are VASP's, shifted by our DFT code's difference from it on single points in r²SCAN. The HSE06 value comes from the same code and supercells as its levels, with no dispersion forces. The rev-vdW-DF2 value comes from single points in VASP on r²SCAN's structures and spins, at each charge within 0.5 eV of the lowest in r²SCAN. HSE06's and rev-vdW-DF2's formation energies haven't been checked against measurements.", "r²SCAN": {"program": "VASP, shifted towards our DFT code", "charge": 1, "energy_eV": -0.53}, "HSE06": {"program": "our DFT code", "charge": 1, "energy_eV": -0.55, "by_charge_with_fermi_level_at_valence_band_top_eV": {"+1": -0.89}}, "rev-vdW-DF2": {"program": "VASP, shifted towards our DFT code", "charge": 1, "energy_eV": -0.41}, "agreement": {"on_the_sign": "they agree", "spread_eV": 0.14, "spread_as_percent_of_the_mean_size": 28}}, "explaining_quantities": {"about": "These are for the first supercell, and the charges that came out stable, except those whose energy is only an estimate. Each functional relaxes from the last one's structure, and stops once it's predicted to gain under 8 meV more (16 in r²SCAN, after its first step), so distances may be a few hundredths of an Å off its own minimum, or still the last one's. One k-point can split bonds that should be equal, by as much as 6% for a soft centre in a narrow gap, and so a splitting of that size doesn't show a real distortion. A guest's move off its site may be false too. Orbitals are Kohn–Sham ones at the supercell's one k-point, which misses the band edges, and count from that functional's own valence-band top with no correction for the cell's charge, so they aren't transition levels. The nearest atoms needn't all be bonded.", "host_band_edges_on_r²SCAN's_structure_with_the_mean_potentials_aligned": {"r²SCAN": {"valence_band_top_eV": 0.0, "conduction_band_bottom_eV": 0.08}, "HSE06": {"valence_band_top_eV": -0.49, "conduction_band_bottom_eV": 0.19}}, "host_static_permittivity_in_HSE06_principal_values": [12.0, 12.0, 13.5], "r²SCAN": {"moments_and_shares": "within VASP's atomic spheres", "by_charge": {"+1": {"nearest_atoms_Å": {"N": [1.03], "In": [2.27, 2.27, 2.28]}, "largest_move_of_a_host_atom_Å": 0.19, "the_cell's_moment_μB": 0, "highest_filled_orbital": {"eV": -0.18, "percent_on_the_guest": 0}, "lowest_empty_orbital": {"eV": 1.3, "percent_on_the_guest": 0}}}}, "HSE06": {"moments_and_shares": "Hirshfeld's and Voronoi's, in our DFT code", "by_charge": {"+1": {"nearest_atoms_Å": {"N": [1.03], "In": [2.26, 2.26, 2.28]}, "largest_move_of_a_host_atom_Å": 0.19, "the_cell's_moment_μB": 0, "highest_filled_orbital": {"eV": -0.23, "percent_on_the_guest": 0}, "lowest_empty_orbital": {"eV": 1.91, "percent_on_the_guest": 1}}}}, "DD-RSH-CAM": {"moments_and_shares": "Hirshfeld's and Voronoi's, in our DFT code", "by_charge": {"+1": {"nearest_atoms_Å": {"N": [1.02], "In": [2.25, 2.26, 2.27]}, "largest_move_of_a_host_atom_Å": 0.19, "the_cell's_moment_μB": 0, "highest_filled_orbital": {"eV": -0.25, "percent_on_the_guest": 0}, "lowest_empty_orbital": {"eV": 2.08, "percent_on_the_guest": 1}}}}}, "structure": {"host": {"relaxed_in": "r²SCAN", "relaxed_by": "our DFT code", "cell": {"a": 3.547, "c": 5.722}, "sites": [["In", "2b", "1/3", "2/3", 0], ["N", "2b", "1/3", "2/3", 0.3794]], "starting_structure": "a measured one from the Crystallography Open Database"}, "defect_in_r²SCAN": {"supercell_vectors_Å": [[10.642, 0.0, 0.0], [5.321, 9.217, 0.0], [0.0, 0.0, 11.444]], "the_16_nearest_atoms_from_the_guest_by_charge_Å": {"+1": [["N", -0.84, -0.49, 0.36], ["In", -1.05, 1.61, 1.2], ["In", 0.88, -1.72, 1.19], ["In", -1.04, -0.61, -1.94], ["N", 0.77, 2.49, 0.42], ["N", 2.55, -0.6, 0.42], ["N", -1.0, 1.47, -2.46], ["N", 0.77, -1.61, -2.46], ["In", 2.54, 1.46, 1.11], ["In", 0.77, 2.49, -1.76], ["In", 2.55, -0.59, -1.76], ["In", -2.78, -1.61, 1.1], ["N", -0.99, 1.49, 3.32], ["N", -2.8, 2.51, 0.4], ["N", 0.8, -1.61, 3.32], ["N", 0.79, -3.69, 0.4]]}}}, "notes": {"on all the methods": ["Charges from +1 to −1 were calculated, in a supercell of 72 atoms whose images lie 10.6 Å apart. There, at one mean-value k-point, away from Γ, VASP relaxed 28 defect structures with PBEsol, and then, with r²SCAN, the best at each charge that the defect held. A relaxation stops, often at its first step in the second functional, once it is predicted to gain under 4 meV more in the first or 8 meV in the second (16 after its first step), and that gain is counted. One that runs out of steps may have up to 50 meV left. The size correction (after Kumagai and Oba) uses a static permittivity of 12.0 to 13.5 by axis, from our DFT code's perturbation theory with HSE06. That permittivity may not be converged. Of the structures in PBEsol, 12 began from random places, at a charge of +1. Where PBEsol left other forms near the best there, the lowest few were relaxed in r²SCAN too. Last, two in PBEsol began from the best structure of a nearby charge. That stage found no clearly lower state that is counted. Since the first supercell's size can decide between close structures, one more of them, at a charge of +1, was relaxed in r²SCAN in a larger one too. No clearly lower state came of that.", "With so narrow a gap in r²SCAN the bands are far from parabolic, so the band mass is rough, and so is a shallow level's depth.", "Only the nearest neighbours are listed, so longer bonds may be left out.", "Every value leaves out spin–orbit coupling.", "The host was relaxed with its symmetry kept. On a coarser k-mesh that both codes took, VASP's gap with the supercell's PAW files differs from our DFT code's in HSE06 by −0.010 eV (−1.4%), and in DD-RSH-CAM by +0.002 eV (+0.3%).", "DD-RSH-CAM's share of exact exchange comes from the electronic permittivity in HSE06, since r²SCAN nearly closes the gap, and wasn't made self-consistent. Fitted to the screening in the random-phase approximation on r²SCAN's bands, its inverse range is 1.35 Å⁻¹.", "The search can still miss a lower structure. In 91 settled defects of a random sample, twelve further random starting structures at each charge that they held lowered the least energy at some Fermi level by over 0.1 eV in 11, in r²SCAN's first supercell. The median of those falls was 0.4 eV (17% of the gap), and the largest 1.9 eV. Counting unstable charges too, 27 of 424 states fell by over 0.1 eV. This record's values include no such further random structures.", "To scale any error here, 0.1 eV is 15% of this crystal's gap in HSE06. The tests and other runs of ours that the methods' notes cite mostly used earlier builds of the programs."], "on r²SCAN": ["Aligned by the mean electrostatic potential, HSE06's valence-band top lies 0.49 eV below r²SCAN's, and its conduction-band bottom 0.11 eV above r²SCAN's, whose gap is 0.08 eV with the supercell's settings. Unless it is said below, a deep level stays put while those edges move, so its depth changes by that edge's shift.", "With r²SCAN, VASP also relaxed the states that are stable or nearly so in a larger supercell, of 140 atoms whose images lie 13.6 Å apart, and corrected them likewise. That changed their energies by 0.00 eV at +1. In that cell they and the perfect crystal were last relaxed with four k-points in place of one, which by itself changed their energies by up to 0.01 eV. The results include those changes, while the structures are the first cell's. Any other charge takes the change of the nearest one that was repeated. Counting from the valence-band top, the first cell alone gave (+1/0) shallow, under 0.01 eV from the conduction-band bottom by a hydrogen-like model.", "The level (+1/0) is shallow: no deeper state of its electron was found by a search that began in PBEsol, and a hydrogen-like model with a calculated band mass of 0.062 free-electron masses binds it by under 0.01 eV.", "At a charge of +1, it has 1 N at 1.03 Å.", "With the Fermi level at the valence-band top, the formation energy is 4.21 eV at a charge of −1. By these runs that charge is never stable, and in a larger cell the defect may not keep it.", "H₂ is taken as no richer than at 1000 K and 1 bar, and all else is at 0 K. With the Fermi level less than 0.16 eV above the valence-band top its energy is below zero, so it would form until it had pushed the Fermi level back.", "The chemical potentials rest on energies at 0 K in r²SCAN, by our DFT code, of the elements, the host and any competing phases, each relaxed within its symmetry and searched for lower magnetic states in small cells. Those phases were picked from lists of known and predicted crystals by earlier calculations and learned potentials' estimates, so one may have been missed. Unmeasured cells that seem to be only the host with a little of the guest weren't counted."], "on HSE06": ["Our DFT code then relaxed the perfect cell and four of the defect's structures in HSE06, on the same lattice. The perfect cell's atoms hardly moved. The valence-band top and the gap of 0.68 eV are HSE06's by our DFT code for the crystal's own cell, whose atoms were relaxed likewise, but on a k-mesh and with its symmetry kept. That hardly changed the gap.", "At each structure's end our DFT code searched for a lower electronic state, with the net spin free. The atoms were held in that search, so it can miss a state that is lower only once they have moved. For the states that count it found none more than 0.03 eV lower.", "With r²SCAN, VASP also relaxed the states that are stable or nearly so in a larger supercell, of 140 atoms whose images lie 13.6 Å apart, and corrected them likewise. That changed their energies by 0.00 eV at +1. In that cell they and the perfect crystal were last relaxed with four k-points in place of one, which by itself changed their energies by up to 0.01 eV. HSE06 wasn't run in that cell, and its energies at those charges are given the same changes. Any other charge takes the change of the nearest one that was repeated.", "As the Fermi level rises through the gap, the defect's charge goes from +1 to 0. (+1/0) is shallow: no deeper state of its electron was found, and a hydrogen-like model with a calculated band mass of 0.062 free-electron masses binds it by under 0.01 eV. No negative state was found to be stable in the gap.", "Counting from the valence-band top, the study from r²SCAN's energies, in the same gap, has (+1/0) shallow, under 0.01 eV from the conduction-band bottom by a hydrogen-like model.", "At a charge of +1, it has 1 N at 1.03 Å.", "The defect's own relaxation in HSE06 gained 0.01 eV at +1, 0.00 eV at 0 and 0.01 eV at −1.", "From H₂ gas at 1000 K and 1 bar, whatever else that would form, H⁺ costs −0.18 eV with the Fermi level at the valence-band top.", "These further numbers aren't settled. Another state at a charge of 0 isn't counted, since some of the charge is in a band. If it is counted, then by HSE06's own states, at +1, 0 and −1, (+1/0) lies 1.01 eV inside the conduction band. The energy of so spread an electron depends on the cell. At its one k-point, the perfect crystal's lowest empty level lies 1.30 eV above the conduction-band bottom, and the electron gains up to 0.12 eV by exchange with itself.", "A shallow level's depth isn't the hybrid's own, since the model takes the mass and permittivity that the study in r²SCAN used."], "on DD-RSH-CAM": ["Our DFT code then relaxed the perfect cell and four of the defect's structures in DD-RSH-CAM, on the same lattice. The perfect cell's atoms hardly moved. The valence-band top and the gap of 0.68 eV are DD-RSH-CAM's by our DFT code for the crystal's own cell, whose atoms were relaxed likewise, but on a k-mesh and with its symmetry kept. That hardly changed the gap. DD-RSH-CAM's share of exact exchange falls from 100% at short range to 14% at long range, which is the inverse of the crystal's electronic permittivity, and is half way between at 0.4 Å.", "At each structure's end our DFT code searched for a lower electronic state, with the net spin free. The atoms were held in that search, so it can miss a state that is lower only once they have moved. For the states that count it found none more than 0.03 eV lower.", "With r²SCAN, VASP also relaxed the states that are stable or nearly so in a larger supercell, of 140 atoms whose images lie 13.6 Å apart, and corrected them likewise. That changed their energies by 0.00 eV at +1. In that cell they and the perfect crystal were last relaxed with four k-points in place of one, which by itself changed their energies by up to 0.01 eV. DD-RSH-CAM wasn't run in that cell, and its energies at those charges are given the same changes. Any other charge takes the change of the nearest one that was repeated.", "As the Fermi level rises through the gap, the defect's charge goes from +1 to 0. (+1/0) is shallow: no deeper state of its electron was found, and a hydrogen-like model with a calculated band mass of 0.062 free-electron masses binds it by under 0.01 eV. No negative state was found to be stable in the gap.", "Counting from the valence-band top, the study from r²SCAN's energies, in HSE06's gap of 0.7 eV, has (+1/0) shallow, under 0.01 eV from the conduction-band bottom by a hydrogen-like model.", "At a charge of +1, it has 1 N at 1.02 Å.", "The defect's own relaxation in DD-RSH-CAM gained 0.01 eV at +1, 0.00 eV at 0 and 0.01 eV at −1.", "From H₂ gas at 1000 K and 1 bar, whatever else that would form, H⁺ costs −0.44 eV with the Fermi level at the valence-band top.", "These further numbers aren't settled. Another state at a charge of 0 isn't counted, since some of the charge is in a band. If it is counted, then by DD-RSH-CAM's own states, at +1, 0 and −1, (+1/0) lies 1.04 eV inside the conduction band. The energy of so spread an electron depends on the cell. At its one k-point, the perfect crystal's lowest empty level lies 1.47 eV above the conduction-band bottom, and the electron gains up to 0.24 eV by exchange with itself.", "A shallow level's depth isn't the hybrid's own, since the model takes the mass and permittivity that the study in r²SCAN used."]}, "run_times": ["HSE06 single point, with a search for lower states, in our DFT code (72 atoms): 370 s on 8 vCPUs (AMD EPYC).", "HSE06 relaxation, with a search for lower states, in our DFT code, 5 runs (72 to 73 atoms): 177 to 615 s each on 8 vCPUs (AMD EPYC).", "HSE06 band edges of the host in our DFT code (4 atoms): 7 s on 16 vCPUs (AMD EPYC).", "HSE06 relaxation of the host's own cell in our DFT code (4 atoms): 11 s on 8 vCPUs (AMD EPYC).", "DD-RSH-CAM single point, with a search for lower states, in our DFT code (72 atoms): 1,357 s on 8 vCPUs (Intel Xeon).", "DD-RSH-CAM relaxation, with a search for lower states, in our DFT code, 5 runs (72 to 73 atoms): 255 to 1,740 s each on 8 vCPUs (AMD EPYC, Intel Xeon).", "DD-RSH-CAM band edges of the host in our DFT code, 2 runs (4 atoms): 10 to 19 s each on 16 vCPUs (AMD EPYC, Intel Xeon).", "DD-RSH-CAM relaxation of the host's own cell in our DFT code (4 atoms): 12 s on 8 vCPUs (AMD EPYC).", "HSE06 single point of a reference in our DFT code (2 atoms): 5 s on 8 vCPUs (AMD EPYC).", "DD-RSH-CAM single point of a reference in our DFT code (2 atoms): 6 s on 8 vCPUs (AMD EPYC).", "r²SCAN single point, with a search for lower states, in our DFT code, 2 runs (72 to 73 atoms): 37 to 64 s each on 8 vCPUs (AMD EPYC).", "r²SCAN single point of a reference in our DFT code (2 atoms): 4 s on 8 vCPUs (AMD EPYC)."]}